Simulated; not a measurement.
{"formula": "Hg3ZrSe2Cl6", "space_group": "P-3m1", "property": "orbital make-up of the electronic states", "method": {"name": "r²SCAN+rVV10, with Löwdin's projections of the states", "program": "our DFT code", "known_error": "In our tests on 61 crystals, our DFT code and VASP agreed within 0.05 eV on a centre and 1 point on a share nine times in ten, but another choice of orbitals often changes a share by 10 to 60% of itself, and typically moves a centre by 0.1 eV, or by 0.3 for an early metal's d and 0.7 for a metal's p."}, "notes": ["Our DFT code projects the states on free atoms' orbitals, made orthogonal by Löwdin's method, and our own script averages over energy, so counts and shares are approximate.", "A shell's centre is the mean energy of the middle 80% of its filled states, over all its element's atoms, and its marks are the means around their 10% and 90% points. Its count includes its share of the bonds, so a formally empty shell has one too.", "Energies are from the valence-band top, and states are counted down to −17 eV. A shell may have gaps between its marks, so its centre is a mean and needn't be a level. Weight in a distant band can pull a mark far out, and the centre too.", "The shares of the highest filled and the lowest empty state are means over any states that are degenerate with them. Those within 0.3 eV can differ, since a flatter band nearby can outweigh that state.", "The rest of the states lies in shells that aren't named, such as most elements' outer s, or in no orbital, as between the atoms. Most metals' empty p shells aren't projected on, so their neighbours' counts and shares take in part of that weight.", "These states are calculated without spin–orbit coupling, which would split Hg 5d and Se 4p.", "The remaining notes are on the crystal's structure and ground state.", "The gap of a halide in r²SCAN+rVV10 is typically 25 to 35% too narrow, by our tests."], "structure": {"cell": {"a": 7.59, "c": 6.862}, "sites": [["Hg", "3e", 0.5, 0, 0], ["Zr", "1b", 0, 0, 0.5], ["Se", "2d", "1/3", "2/3", 0.1825], ["Cl", "6i", 0.1553, 0.8447, 0.703]], "relaxed_in": "r²SCAN+rVV10", "starting_structure": "a calculated one from the Alexandria database"}, "values": {"filled_shells": {"Hg 5d": {"electrons_per_atom": 9.9, "centre_eV": -5.33, "lower_mark_eV": -6.1, "upper_mark_eV": -4.4}, "Zr 4d": {"electrons_per_atom": 2.4, "centre_eV": null, "lower_mark_eV": null, "upper_mark_eV": -1.5}, "Se 4p": {"electrons_per_atom": 4.6, "centre_eV": -1.59, "lower_mark_eV": null, "upper_mark_eV": -0.4}, "Cl 3p": {"electrons_per_atom": 5.5, "centre_eV": -1.66, "lower_mark_eV": -3.3, "upper_mark_eV": -0.4}}, "shares_within_0.3_eV_of_the_valence_band_top_percent": {"Cl 3p": 66, "Se 4p": 19, "Hg 5d": 6, "Zr 4d": 1, "the rest": 8}, "shares_within_0.3_eV_of_the_conduction_band_bottom_percent": {"Zr 4d": 45, "Se 4p": 19, "Cl 3p": 7, "Hg 5d": 2, "the rest": 27}, "shares_of_the_highest_filled_state_percent": {"Cl 3p": 69, "Se 4p": 18, "Hg 5d": 7, "the rest": 6}, "shares_of_the_lowest_empty_state_percent": {"Zr 4d": 41, "Se 4p": 22, "Cl 3p": 3, "Hg 5d": 3, "the rest": 31}}, "ground_state": {"method": "r²SCAN+rVV10", "program": "our DFT code", "energy_above_hull_meV_per_atom": 11, "magnetic_order": "none"}, "notes_on_the_results": {"notes": ["Part of Zr 4d lies far down, among the s bands, which pull its lower mark down to −12.4 eV, and can pull its centre too, which comes out at −3.39 eV, so neither is given as a value.", "Part of Se 4p lies far down, among the s bands, which pull its lower mark down to −5.4 eV, so that isn't given as a value.", "The remaining notes are on the crystal's structure and ground state.", "The crystal lies 11 meV per atom above another structure of this formula, a measured one (COD 1534933) in space group P2_1/c."]}, "run_times": {"this_property": ["Our DFT code, r²SCAN+rVV10 single point with density of states (12 atoms, 4×4×4 k-mesh, 648-point k-mesh for the density of states): 11 s on 16 vCPUs (AMD EPYC)."]}}